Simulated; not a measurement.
{"formula": "CaRhGeSi2", "space_group": "I4mm", "property": "optical response and colour of a metal", "method": {"name": "r²SCAN", "program": "dft", "known_error": "In our tests on 21 metals, its reflectance near 633 nm missed the measured one by 4 percentage points in the median, but by 19 to 28 in copper, TiN and AuAl₂, and in an earlier test by 38 in VN."}, "notes": ["The spectrum is that of independent particles, without local fields or spin–orbit coupling. The free electrons' damping isn't calculated, but taken as 0.1 eV. The transitions between bands are smeared by 0.1 eV, and their lifetimes, which would smooth peaks and dips, are left out.", "A reflectance is a flat surface's at normal incidence, and the colour is that of its mirror reflection in daylight. They and ε are means over polarisations. The film is free-standing and has that mean ε, and the sunlight is AM1.5G. The sphere is far smaller than the wavelength, and a value for a range is a mean over photon energy. The dip is the lowest clear local minimum from 390 to 750 nm, and its place is only rough.", "The lowest plasmon is taken as the first energy at which ε₁ rises through zero with an ε₂ under 2, or under 5 if that zero is sharp. The strongest peak of energy loss can lie far higher. Over 8 eV ε₁ often grazes zero, so the plasmon can be many eV wide, and another zero could have counted. Its energy hasn't been tested against measurement."], "values": {"unscreened_plasma_energy_of_free_electrons_eV": 4.33, "least_unscreened_plasma_energy_over_polarisations_eV": 4.25, "polarisation_of_plasmon_and_onset": "none, as they are those of the mean ε", "lowest_plasmon_eV": 16.86, "interband_onset_eV": null, "reflectance_percent": {"450 nm": 51, "550 nm": 52, "633 nm": 61, "650 nm": 62}, "permittivity_at_633_nm": {"ε1": -7.2, "ε2": 14}, "dip_in_reflectance": {"wavelength_nm": 510, "reflectance_percent": 45}, "interband_ε2": {"0.5 eV": 78, "0.75 eV": 69, "1 eV": 44, "1.25 eV": 31, "1.5 eV": 32, "2 eV": 14, "3 eV": 13, "5 eV": 7.4}, "plasmonic_quality_−ε1/ε2_at_633_nm": 0.5, "colour_CIELAB": {"L*": 78, "a*": 8, "b*": 3, "C*": 8}, "sunlight_absorbed_by_an_opaque_piece_percent": 39, "daylight_through_a_10_nm_film_percent": 34, "width_of_hyperbolic_range_eV": 0.0, "absorption_of_a_small_sphere_in_water_um2_per_um3": {"400 to 700 nm": 17, "700 to 1350 nm": 5.0}, "mean_interband_ε2_from_800_to_2500_nm": 50}, "structure": {"cell": {"a": 4.183, "c": 10.165}, "sites": [["Ca", "2a", 0, 0, 0], ["Rh", "2a", 0, 0, 0.346], ["Ge", "2a", 0, 0, 0.587], ["Si", "4b", 0, 0.5, 0.2416]], "relaxed_in": "r²SCAN", "starting_structure": "a calculated one from the Open Quantum Materials Database"}, "ground_state": {"method": "r²SCAN", "program": "dft", "energy_above_hull_meV_per_atom": 73, "magnetic_order": "none"}, "notes_on_the_results": {"notes": ["The free electrons' plasma energy is 4.33 eV (4.3 across c and 4.5 along c). The mean ε₁ first rises through zero at 2.35 eV, but with an ε₂ of 11 that is too damped to count as a plasmon. The lowest zero that is sharp, or has little loss, is the plasmon at 16.86 eV.", "Up to 8 eV, the mean ε₂ of the transitions between bands has local peaks of 82 at 0.6 eV and 15 at 2.7 eV. It is already over 1 at 0.3 eV, the lowest energy that is looked at, so no onset is given. A clear window, in which it stays under 1 just above the plasmon, is looked for only where the plasmon lies under 5 eV.", "At 633 nm, by axis, ε is −13 + 15i across c and 3.9 + 13i along c. Depending on the polarisation, it reflects 70% across c and 43% along c, a contrast of 27 points.", "Between 0.5 and 5 eV, a small sphere of it in water absorbs with its most prominent peak at 2.36 eV, where its cross-section for each volume is 20 μm² per μm³ and ε is −3.3 + 11i for the polarisation that absorbs most. By 5 eV that cross-section has risen further, to 68. The sphere's plasmon needs ε₁ near −3.5 and a small ε₂.", "From 1.56 eV to 3.34 eV, ε₁ is negative for one polarisation and positive for another, and that is the widest of several such stretches. But to count as hyperbolic it has to be larger in size than ε₂ in both, and no such range is 0.05 eV wide. Within that stretch it comes nearest at 2.27 eV, where ε is −5.6 + 11i across c and 6.1 + 12i along c."]}, "run_times": {"this_property": ["r²SCAN single point with independent-particle optics (5 atoms, 864 k-points, 62 bands, k·p interpolation between the k-points): 51 s on 4 vCPUs (AMD EPYC)."]}}